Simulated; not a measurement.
{"formula": "Mg2MnSnO6", "space_group": "R3", "property": "orbital make-up of the electronic states", "method": {"name": "r²SCAN+U (U = 1.7 eV on Mn), with Löwdin's projections of the states", "program": "our DFT code", "known_error": "In our tests on eleven compounds of Cr to Ni, VASP's U, which acts on other orbitals than our DFT code's, gave the d states 1 to 9 points more of the valence edge, in one made the lowest empty state another band's, and moved the d states' centre up by up to 0.4 eV and the anion's p down by up to 0.6 in the five where those were compared, while another choice of orbitals often changes a share by 10 to 60% of itself."}, "notes": ["Our DFT code projects the states on free atoms' orbitals, made orthogonal by Löwdin's method, and our own script averages over energy, so counts and shares are approximate.", "A shell's centre is the mean energy of the middle 80% of its filled states, over all its element's atoms, and its marks are the means around their 10% and 90% points. Its count includes its share of the bonds, so a formally empty shell has one too.", "What a shell has below the lowest energy that is counted, as in the 2s bands of N, O and F, is left out, so its count can be short.", "Energies are from the valence-band top, and states are counted down to −12 eV, or −17 for Sn 5s. A shell may have gaps between its marks, so its centre is a mean and needn't be a level. Weight in a distant band can pull a mark far out, and the centre too.", "The U lowers the filled states of the shell that it acts on and raises the empty ones, so these figures depend on its size.", "The shares of the highest filled and the lowest empty state are means over any states that are degenerate with them. Those within 0.3 eV can differ, since a flatter band nearby can outweigh that state.", "The rest of the states lies in shells that aren't named, such as most elements' outer s, or in no orbital, as between the atoms. Most metals' empty p shells aren't projected on, so their neighbours' counts and shares take in part of that weight.", "These states are calculated without spin–orbit coupling, which would split Sn 5p.", "The remaining notes are on the crystal's structure and ground state.", "In our tests on oxides, the gap in r²SCAN with a U missed measured ones by 0.5 eV on average, and was about as often too wide as too narrow.", "r²SCAN+U can choose the wrong magnetic order, or give one to a crystal that really has none."], "structure": {"cell": {"a": 5.111, "c": 13.644}, "sites": [["Mg", "3a", 0, 0, 0], ["Mg", "3a", 0, 0, 0.4959], ["Mn", "3a", 0, 0, 0.7028], ["Sn", "3a", 0, 0, 0.2087], ["O", "9b", 0.0383, 0.3402, 0.7721], ["O", "9b", 0.0465, 0.6753, 0.2769]], "relaxed_in": "r²SCAN+U (U = 1.7 eV on Mn)", "starting_structure": "a calculated one from the Alexandria database"}, "values": {"filled_shells": {"Mn 3d": {"electrons_per_atom": 4.8, "centre_eV": -3.48, "lower_mark_eV": -5.2, "upper_mark_eV": -1.0}, "Sn 5s": {"electrons_per_atom": 0.6, "centre_eV": -6.36, "lower_mark_eV": -6.7, "upper_mark_eV": -3.4}, "Sn 5p": {"electrons_per_atom": 0.9, "centre_eV": -3.83, "lower_mark_eV": -5.1, "upper_mark_eV": -1.6}, "O 2p": {"electrons_per_atom": 5.2, "centre_eV": -2.06, "lower_mark_eV": -4.8, "upper_mark_eV": -0.4}}, "shares_within_0.3_eV_of_the_valence_band_top_percent": {"O 2p": 91, "Mn 3d": 7, "the rest": 2}, "shares_within_0.3_eV_of_the_conduction_band_bottom_percent": {"Mn 3d": 48, "O 2p": 38, "Sn 5s": 4, "Sn 5p": 2, "the rest": 8}, "shares_of_the_highest_filled_state_percent": {"O 2p": 91, "Mn 3d": 7, "the rest": 2}, "shares_of_the_lowest_empty_state_percent": {"Mn 3d": 47, "O 2p": 37, "Sn 5s": 5, "Sn 5p": 1, "the rest": 9}, "other_spins_edge_below_the_valence_band_top_eV": 0.11, "other_spins_edge_above_the_conduction_band_bottom_eV": 0.9, "top_and_bottom_have_opposite_spins": false}, "ground_state": {"method": "r²SCAN+U", "program": "our DFT code", "energy_above_hull_meV_per_atom": 63, "magnetic_order": "ferromagnetic"}, "run_times": {"this_property": ["Our DFT code, r²SCAN+U single point with density of states (10 atoms, 6×6×6 k-mesh, 13×13×13 k-mesh for the density of states, spin-polarised): 46 s on 16 vCPUs (AMD EPYC)."]}}